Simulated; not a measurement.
{"formula": "NaBa2CeF8", "space_group": "I-4m2", "property": "relaxed structure and formation energy", "method": {"name": "r²SCAN+U (U = 1 eV on Ce)", "program": "dft", "known_error": "On oxides and halides of Ce and uranium in our tests, it missed measured formation enthalpies by 0.04 eV per atom on average."}, "notes": ["A learned potential took the relaxation's first steps, and DFT finished it. No distortion of lower symmetry was looked for, except any that an order of spins or orbitals brings, so the crystal may be unstable against one.", "The hull is built from a list of measured and predicted phases of these elements, in the same method. Most of those were relaxed by a learned potential and then loosely by DFT, which in a few left the potential's cell as it was.", "The energies of the metals with a U, and of O₂, F₂ and Cl₂, each have a shift that is fitted to measured formation enthalpies.", "In our tests on fluorides of Cr and Co, the method favoured the metal's higher valence by about 0.2 eV per metal atom, which bears on the energy above the hull.", "A label such as Ba1 counts that element's sites, in the structure's order.", "The formation energy is relative to bcc Na, bcc Ba, Ce's fitted energy and F₂'s fitted energy.", "Our list of phases has no other structure of this formula, so none was compared.", "In our tests on UO₂, CeO₂ and CeF₃, the gap in r²SCAN+U was about 1 to 3 eV too narrow (against the measured gaps in Chen and Kaltsoyannis, J. Phys. Chem. C 126, 11426, 2022; Lukens et al., Chemical Science, 2023; and Itoh et al., Journal of Luminescence, 2009).", "r²SCAN+U can choose the wrong magnetic order, or give one to a crystal that really has none."], "caution": "Some of these results are doubtful; see the notes after them.", "values": {"formation_energy_eV_per_atom": -4.052, "energy_above_hull_meV_per_atom": 48, "band_gap_eV": 2.04, "gap_is_direct": true, "least_direct_gap_eV": 2.04, "density_g_per_cm3": 4.66, "volume_Å3_per_atom": 17.5, "magnetic_order": "ferromagnetic", "kind_of_order_is_decided_in_this_method": false, "net_moment_μB_per_formula_unit": 1.0, "dimensions_of_bonding": 3, "is_polar": false, "nearest_neighbours_Å": {"Ce–F": 2.43, "Na–F": 2.59, "Ba–F": 2.64}, "neighbours": {"Na": "8 F at 2.59 Å [NaF₈ cube]", "Ba1": "8 F at 2.64 Å [BaF₈ cube]", "Ba2": "8 F at 2.65 Å [BaF₈ cube]", "Ce": "8 F at 2.43 Å [CeF₈ cube]", "F": "1 Ce at 2.43 Å, 1 Na at 2.59 Å and 2 Ba at 2.64 and 2.65 Å"}, "lowest_mixture_of_other_formulas": [{"formula": "Ba4Ce3F17", "space_group": "P1", "share_of_atoms": 0.667, "formation_energy_eV_per_atom": -4.36, "structure_is_by_analogy": true}, {"formula": "BaF2", "space_group": "Fm-3m", "share_of_atoms": 0.167, "formation_energy_eV_per_atom": -4.197, "structure_is_from": "the Materials Project"}, {"formula": "NaF", "space_group": "Fm-3m", "share_of_atoms": 0.167, "formation_energy_eV_per_atom": -2.962, "structure_is_from": "the Materials Project"}], "energy_above_that_mixture_meV_per_atom": 48}, "structure": {"cell": {"a": 5.958, "c": 11.833}, "sites": [["Na", "2a", 0, 0, 0], ["Ba", "2b", 0, 0, 0.5], ["Ba", "2c", 0, 0.5, 0.25], ["Ce", "2d", 0, 0.5, 0.75], ["F", "16j", 0.2301, 0.262, 0.8693]], "relaxed_in": "r²SCAN+U (U = 1 eV on Ce)", "before_relaxation": {"source": "a calculated one from the Alexandria database", "space_group": "I-4m2", "cell": {"a": 6.025, "c": 11.977}, "sites": [["Na", "2a", 0, 0, 0], ["Ba", "2b", 0, 0, 0.5], ["Ba", "2c", 0, 0.5, 0.25], ["Ce", "2d", 0, 0.5, 0.75], ["F", "16j", 0.2297, 0.2637, 0.8685]]}}, "notes_on_the_results": {"notes": ["The lowest orders that were compared lie within 1 meV per magnetic atom of each other, so in this method the crystal would order only below about 10 K, if at all, unless other pairs of spins couple more strongly.", "Through its 8 F, Na shares edges with 8 Ba and 4 Ce. Through its 8 F, each Ba shares edges with 4 Na, 4 Ba and 4 Ce. Through its 8 F, Ce shares edges with 4 Na and 8 Ba.", "The magnetic order is undecided, since the lowest states are too close to rank with confidence.", "An order of the f orbitals strains the crystal by up to 0.4% and shifts atoms by up to 0.04 Å, which is averaged out in the structure that is given. Before that averaging, Ce has 8 F (4 at 2.41 and 4 at 2.44 Å).", "Occupations of the f shells' natural orbitals, out of 1 for each spin, with U = 1 eV on Ce: Ce, majority 1.00, 0.03, 0.02, 0.01 × 4 and minority 0.03, 0.01 × 6.", "The electrons with a U may settle in several states, and this is the lowest that a search found in this cell. The orbitals with a U have less symmetry than the starting structure, and the atoms were free to follow. The moment on Ce is the spin alone, without the orbital moment, which opposes the spin and is usually larger.", "The band gap is direct, at Γ. Both edges of the gap belong to the majority spin. The valence bands are as high at the zone-boundary point k = (0.5, 0, 0.5), to within 0.01 eV. The conduction bands are as low at the zone-boundary point k = (0.5, 0, 0.5), to within 0.01 eV. Here k is in the reciprocal axes of the conventional cell."]}, "run_times": {"relaxation_and_ground_state": ["The learned potential PET-MAD, first guess at the structure, which DFT may not use (12 atoms): 11 s on 4 vCPUs (AMD EPYC).", "r²SCAN+U single point, 15 runs: from 36 s (12 atoms, 48 k-points, light settings) to 8.6 min (12 atoms, 48 k-points, spin-polarised) on 4 vCPUs (Intel Xeon), summing to 24 min.", "r²SCAN+U single point, 2 runs (24 atoms, 24 k-points, spin-polarised, light settings): 26 to 27 s each on 16 vCPUs (Intel Xeon).", "r²SCAN+U search for the lowest filling of the orbitals, 3 runs (12 atoms, 16 k-points, spin-polarised, light settings): 1.9 to 5.1 min each on 4 vCPUs (Intel Xeon), summing to 11 min.", "r²SCAN+U relaxation, 5 runs (spin-polarised): from 3.2 min (12 atoms, 48 k-points, 8 steps) to 12 min (24 atoms, 100 k-points, 2 steps) on 16 vCPUs (Intel Xeon), summing to 33 min.", "r²SCAN+U single point with band energies, 2 runs (12 atoms, 200 k-points, spin-polarised): 42 s (bands at 53 k-points) and 92 s (bands at 109 k-points) on 16 vCPUs (Intel Xeon).", "Together these used 12 vCPU-hours."]}}